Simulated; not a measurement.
{"formula": "Mo2TeSe3", "space_group": "Pm", "property": "electric field gradients and quadrupole couplings", "method": {"name": "r²SCAN+rVV10", "program": "dft", "known_error": "In our tests on 74 crystals, 83 quadrupole couplings of various elements lay typically 10% from the measured ones, and within 25% four times in five, though small ones can be far off."}, "notes": ["The gradients are for atoms at rest. Vzz is the tensor's principal value of largest size. A coupling is the size of eQVzz/h, for the isotope's tabulated quadrupole moment Q (Stone, IAEA, INDC(NDS)-0833, 2021). A site's number counts its element's sites in the structure's order.", "Spin–orbit coupling is left out, which can move the gradients at and beside Te. In our tests it moved some heavy elements' by next to nothing, and Bi's in Bi₂Se₃ by over half."], "caution": "Some of these results are doubtful; see the notes after them.", "values": {"sites": {"Mo1": {"Vzz_1e21_V_per_m2": -7.14, "asymmetry": 0.74, "Vzz_axis": "towards a neighbouring Se", "isotope": "95Mo", "quadrupole_coupling_size_MHz": 3.8, "highest_NQR_line_MHz": 1.05}, "Mo2": {"Vzz_1e21_V_per_m2": -8.67, "asymmetry": 0.44, "Vzz_axis": "towards a neighbouring Se", "isotope": "95Mo", "quadrupole_coupling_size_MHz": 4.61, "highest_NQR_line_MHz": 1.34}, "Te": {"Vzz_1e21_V_per_m2": 44.8, "asymmetry": 0.52}, "Se1": {"Vzz_1e21_V_per_m2": -9.56, "asymmetry": 0.55}, "Se2": {"Vzz_1e21_V_per_m2": -9.46, "asymmetry": 0.26}, "Se3": {"Vzz_1e21_V_per_m2": -12.7, "asymmetry": 0.74}}}, "structure": {"cell": {"a": 6.098, "b": 3.322, "c": 6.684, "beta": 89.74}, "sites": [["Mo", "1a", 0, 0, 0], ["Mo", "1b", 0.3684, 0.5, 0.0253], ["Te", "1a", 0.6171, 0, 0.768], ["Se", "1a", 0.2681, 0, 0.2884], ["Se", "1b", 0.1038, 0.5, 0.7382], ["Se", "1b", 0.7592, 0.5, 0.2085]], "relaxed_in": "r²SCAN+rVV10", "starting_structure": "a calculated one from the Open Quantum Materials Database"}, "ground_state": {"method": "r²SCAN+rVV10", "program": "dft", "energy_above_hull_meV_per_atom": 73, "magnetic_order": "none"}, "notes_on_the_results": {"notes": ["By Löwdin's projections, Mo1's d orbitals hold 5.21 electrons, and dxy + dx²−y² − (dxz + dyz)/2 − dz² is −0.33, with z along the axis of Vzz; Mo2's d orbitals hold 5.25 electrons, and dxy + dx²−y² − (dxz + dyz)/2 − dz² is −0.21, with z along the axis of Vzz. These counts move charge from anions to cations, so they compare only between sites with like neighbours, and to about 0.03 electron. A positive imbalance makes Vzz more positive, but uneven p orbitals, which aren't counted, often outweigh it.", "At Te, Se1, Se2 and Se3, a coarser mesh of k-points may change the gradient by up to a quarter, or by 0.04 × 10²¹ V/m² where it is small.", "The remaining notes are on the crystal's structure and ground state.", "Another structure of this formula, one from the Materials Project in space group P3m1, lies 52 meV per atom below the crystal.", "The ground state's bands, in r²SCAN+rVV10, touch or overlap only slightly, and that functional can close a real gap."]}, "run_times": {"this_property": ["r²SCAN+rVV10 single point with electric field gradients, 2 runs (6 atoms): 39 s (1,372 k-points) and 70 s (2,808 k-points) on 16 vCPUs (Intel Xeon).", "r²SCAN+rVV10 single point (6 atoms, 660 k-points): 27 s on 16 vCPUs (Intel Xeon).", "Together these used 36 vCPU-minutes."]}}